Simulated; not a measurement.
{"formula": "RbMgCl3·6H2O", "space_group": "C2/c", "property": "orbital make-up of the electronic states", "method": {"name": "r²SCAN, with Löwdin's projections of the states", "program": "our DFT code", "known_error": "In our tests on 61 crystals, our DFT code and VASP agreed within 0.05 eV on a centre and 1 point on a share nine times in ten, but another choice of orbitals often changes a share by 10 to 60% of itself, and typically moves a centre by 0.1 eV, or by 0.3 for an early metal's d and 0.7 for a metal's p."}, "notes": ["Our DFT code projects the states on free atoms' orbitals, made orthogonal by Löwdin's method, and our own script averages over energy, so counts and shares are approximate.", "A shell's centre is the mean energy of the middle 80% of its filled states, over all its element's atoms, and its marks are the means around their 10% and 90% points. Its count includes its share of the bonds, so a formally empty shell has one too.", "What a shell has below the lowest energy that is counted, as in the 2s bands of N, O and F, is left out, so its count can be short.", "Energies are from the valence-band top, and states are counted down to −12 eV, or −17 for Rb 4p. A shell may have gaps between its marks, so its centre is a mean and needn't be a level. Weight in a distant band can pull a mark far out, and the centre too.", "The shares of the highest filled and the lowest empty state are means over any states that are degenerate with them. Those within 0.3 eV can differ, since a flatter band nearby can outweigh that state.", "These states are calculated without spin–orbit coupling, which would split Rb 4p.", "The remaining notes are on the crystal's structure and ground state.", "The gap in r²SCAN is typically 20 to 30% too narrow, by our tests."], "caution": "Some of these results are doubtful; see the notes after them.", "structure": {"cell": {"a": 9.312, "b": 9.546, "c": 13.312, "beta": 90.13}, "sites": [["Rb", "4e", 0, 0.4989, 0.25], ["Mg", "4a", 0, 0, 0], ["O", "8f", 0.0888, 0.0112, 0.6413], ["O", "8f", 0.0938, 0.1879, 0.464], ["O", "8f", 0.1809, 0.1026, 0.9494], ["H", "8f", 0.0614, 0.2819, 0.4811], ["H", "8f", 0.1225, 0.0703, 0.1784], ["H", "8f", 0.135, 0.0923, 0.6717], ["H", "8f", 0.1529, 0.1983, 0.4043], ["H", "8f", 0.1951, 0.1528, 0.8865], ["H", "8f", 0.2237, 0.4212, 0.0259], ["Cl", "4b", 0, 0.5, 0], ["Cl", "8f", 0.2457, 0.2406, 0.254]], "relaxed_in": "r²SCAN", "starting_structure": "a calculated one from the Alexandria database"}, "values": {"filled_shells": {"Rb 4p": {"electrons_per_atom": 6.0, "centre_eV": -8.08, "lower_mark_eV": -8.1, "upper_mark_eV": -8.0}, "O 2p": {"electrons_per_atom": 5.1, "centre_eV": -3.38, "lower_mark_eV": -6.7, "upper_mark_eV": -0.6}, "H 1s": {"electrons_per_atom": 0.4, "centre_eV": -6.19, "lower_mark_eV": -6.9, "upper_mark_eV": -2.8}, "Cl 3p": {"electrons_per_atom": 5.7, "centre_eV": -0.25, "lower_mark_eV": -0.9, "upper_mark_eV": -0.1}}, "shares_within_0.3_eV_of_the_valence_band_top_percent": {"Cl 3p": 86, "O 2p": 12, "H 1s": 1, "the rest": 1}, "shares_within_0.3_eV_of_the_conduction_band_bottom_percent": {"H 1s": 25, "O 2p": 2, "Cl 3p": 1, "the rest": 72}, "shares_of_the_highest_filled_state_percent": {"Cl 3p": 93, "O 2p": 5, "the rest": 1}, "shares_of_the_lowest_empty_state_percent": {"H 1s": 25, "O 2p": 1, "the rest": 74}}, "ground_state": {"method": "r²SCAN", "program": "our DFT code", "energy_above_hull_meV_per_atom": 0, "magnetic_order": "none"}, "notes_on_the_results": {"notes": ["The highest energy at which Rb 4p holds most of the states is −8.00 eV, and the next band begins 1.05 eV above that.", "The rest of the states lies in shells that aren't named, such as most elements' outer s, or in no orbital, as between the atoms. At the conduction-band bottom it is so large that the named shells are a poor description. Most metals' empty p shells aren't projected on, so their neighbours' counts and shares take in part of that weight.", "The remaining notes are on the crystal's structure and ground state.", "The crystal's relaxation began in space group P1 with 46 atoms in the primitive cell, and ended within 0.03 Å of the higher symmetry of space group C2/c."]}, "run_times": {"this_property": ["Our DFT code, r²SCAN single point with density of states (46 atoms, 48 k-points, 405-point k-mesh for the density of states): 3.5 min on 16 vCPUs (Intel Xeon)."]}}